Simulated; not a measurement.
{"formula": "CuZn2AlTe4", "space_group": "I-42m", "property": "Pockels effect", "method": {"name": "r²SCAN perturbation theory for χ⁽²⁾, the Raman tensors and the Born charges, and r²SCAN+rVV10 finite displacements for the vibrations at Γ, in a clamped cell at 0 K and at low optical frequency", "program": "The DFT code, with our own scripts for combining those by Veithen, Gonze and Ghosez's formula", "known_error": "In our tests on ten bulk crystals with gaps over 1.5 eV in r²SCAN, a main entry was typically 16% from the measured one and 0.6 to 1.3 times it, but three or four times off against films of AlN and GaN, and other entries were rougher."}, "notes": ["r is in Voigt's notation, with x, y and z along a, b and c. Symmetry gives the entries that aren't listed, and all change sign in the inverted crystal.", "Each largest value is over all polarisations of the light and directions of the field. The field's sense, which isn't given, is the one that makes r positive, and its parts' signs follow that.", "A field E changes the refractive index n by −n³rE/2.", "The values leave out spin–orbit coupling.", "The remaining notes are on the crystal's structure and ground state.", "r²SCAN+rVV10 puts Cu's and Ag's filled d levels too high, so such a compound's gap is typically 0.6 to 1.1 eV too narrow, and can close.", "With spin–orbit coupling a gap in r²SCAN+rVV10 is usually too narrow, so it needn't be nearer the real one than the gap without."], "caution": "Some of these results are doubtful; see the notes after them.", "values": {"largest_r_pm_per_V": 3.44, "largest_n3r_pm_per_V": 81.1, "largest_n3r_over_the_permittivity_along_the_field_pm_per_V": 7.9, "of_the_largest_r": {"light_polarised": "at θ = 53° from z and φ = 45° from x", "field": "at θ = 58° from z and φ = 45° from x", "electrons_part_pm_per_V": 3.14, "ions_part_pm_per_V": 0.3, "clamped_permittivity_along_the_field": 10.3, "vibrations_that_give_most": [{"frequency_cm-1": 178, "part_pm_per_V": 0.14, "kinetic_energy": "52% on Zn and 40% on Te"}, {"frequency_cm-1": 58, "part_pm_per_V": 0.09, "kinetic_energy": "56% on Te, 22% on Zn and 20% on Cu"}, {"frequency_cm-1": 153, "part_pm_per_V": 0.09, "kinetic_energy": "57% on Cu, 26% on Zn and 16% on Te"}]}, "r_pm_per_V": {"r41": -3.04, "r63": -2.85}, "electrons_parts_pm_per_V": {"r41": -2.73, "r63": -2.72}, "ions_parts_pm_per_V": {"r41": -0.31, "r63": -0.14}, "refractive_indices_for_light_polarised": {"across c": 2.87, "along c": 2.864}}, "structure": {"cell": {"a": 6.048, "c": 12.057}, "sites": [["Cu", "2a", 0, 0, 0], ["Zn", "4d", 0, 0.5, 0.25], ["Al", "2b", 0, 0, 0.5], ["Te", "8i", 0.2457, 0.2457, 0.1226]], "relaxed_in": "r²SCAN+rVV10", "starting_structure": "a calculated one from the Alexandria database"}, "ground_state": {"method": "r²SCAN+rVV10", "program": "dft", "energy_above_hull_meV_per_atom": 0, "magnetic_order": "none"}, "notes_on_the_results": {"notes": ["The electrons' response keeps r²SCAN's own gap, which is about 1.7 eV on its k-mesh, though a mesh can miss the band edges. The cell is clamped, as above its acoustic resonances, so the part that a piezoelectric strain adds is left out.", "The product n³r is largest for about the same light and field as r.", "The ratio of n³r to the clamped permittivity along the field is largest for about the same light and field as r.", "The k-points, the basis and the real-space grids leave an error of up to about 7% of the largest entry of χ⁽²⁾ or of the Raman tensors. That is the program's own bound, whose part from the k-points was 2 to 25 times the true error in our tests. Where copper's 3d shell is filled, it lies too high in r²SCAN, which tends to make the gap far too narrow, so the electrons' response may be several times too large."]}, "run_times": {"this_property": ["r²SCAN DFPT Raman tensors and χ⁽²⁾ with their ground state, 2 runs (8 atoms): 26 min (4×4×4 k-mesh, 288-point k-mesh for the field's response in a reduced basis) and 51 min (5×5×5 k-mesh, 640-point k-mesh for the field's response in a reduced basis) on 16 vCPUs (AMD EPYC).", "r²SCAN+rVV10 finite-difference Γ-point phonons with their ground state (8 atoms, 75 k-points): 3.2 min on 16 vCPUs (AMD EPYC).", "r²SCAN DFPT permittivity and Born charges with their ground state (8 atoms, 75 k-points, 672-point k-mesh for the field's response in a reduced basis): 8.6 min on 16 vCPUs (AMD EPYC).", "Together these used 24 vCPU-hours."]}}